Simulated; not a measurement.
{"film": "amorphous In–Zn oxide (In:Zn = 1:5)", "defect": "an oxygen vacancy", "method": "Plane-wave PAW DFT in VASP 6.6.1, with the potentials In_d, Ga_d_GW, Zn, O and H, at 450 eV, in a periodic amorphous cell of about 72 metal atoms, made self-consistent at the one k-point (¼, ¼, ¼). Each run begins with a rough one in PBEsol, which in a charged cell gives a BRMIX warning, as it starts from neutral atoms. Every run is a single point at a structure that r²SCAN relaxed in our DFT code, in a cell that a learned potential had quenched. A defect's structure is a minimum from a search about one site. It needn't be the lowest there, nor its charge the stable one. The cell has one defect for about 100 O, and a uniform background cancels any charge. Its O are matched to the perfect film's by the least movement, which also names any vacant site, and a distance from the defect is from the nearest of that site and its H. The O K edge is the absorption of X-rays by one O's 1s electron, in the dipole approximation, as the mean of three polarisations. The cell is made self-consistent, without spin, with a whole 1s electron or half of one taken from that O and from the cell, in the meta-GGA r²SCAN or LAK. With that density held, the empty levels are found at four special k-points. A line's energy is its level, plus the cost in total energy of the whole hole in the same functional, plus one constant for each method, which puts crystalline ZnO's highest peak at 537.6 eV, the median of seven published spectra, which span 1.1 eV. Lines are Gaussians, 1 eV wide at half height, and there are no vibrations or excitations of a second electron. Everything is for 528 to 548 eV. The edge is where the cross-section first reaches 0.25 Mb, the mean energy is weighted by it, and a peak is a maximum that stands out by 3% of the highest. An initial-state shift is the depth of r²SCAN's 1s level with no hole, less the mean in the perfect cell. For that, the levels of the half of the atoms that lie furthest from the defect are aligned with the perfect cell's. The O is the hydroxyl's, or at a vacancy the one within 4 Å whose level the vacancy changes most, up or down. It's compared with the O at the same site of the perfect film. A film's spectrum would be the mean over all its O. In, Ga and Zn count as bonded to O within 2.65, 2.35 and 2.5 Å, and to H within 2.45, 2.2 and 2.25, and H to O within 1.3.", "film's_making": "The film is modelled by 6 cubic, periodic and stoichiometric cells of 150 atoms, with no surface and no hydrogen of their own. A learned potential cooled each from a melt, at 30 K/ps from 1,900 to 700 K, at no pressure. Most compositions were cooled more slowly, but those like this one then tend to crystallise. 2 more of this film's cells were dropped for beginning to crystallise. r²SCAN relaxed the cells to zero pressure, though a cube keeps a shear stress of about 1 GPa, and aged them: it put a vacancy (neutral, and +2) or a proton at each O, or a hydride beside each metal atom, relaxed, undid that and relaxed again, and kept any form that was over 0.04 eV lower with no O–O or metal–metal bond. A wider search can still find lower ones. A sputtered or ALD film isn't made so, and its structure may differ.", "known_errors": "At three sites in r²SCAN with a whole hole, a 3×3×3 mesh in place of the four k-points changed the cross-section by 1% on average, and moved the edge and peaks by at most 0.1 eV, though a faint peak can come or go. No larger cell was tried, and no second code has repeated a spectrum.", "lab_check": "Six measured peaks of crystalline β-Ga₂O₃, In₂O₃ and Mg(OH)₂ were compared with our nearest ones. On the scale that we had fixed beforehand, from the highest peaks of ZnO and MgO, r²SCAN's with a whole hole were 1.0 eV off on average, or 30% of the peaks' spacing, which misses our bar of 15%. That matched different peaks of MgO, so after seeing the spectra we set the scale here on ZnO alone. On it the miss is 0.5 eV (15%) with a whole hole in either functional, which is no fresh test. Half a hole does as well on the oxides, but gives no separate first peak in the hydroxide. The heights weren't checked, and we found no measured spectrum of a film like these or of a defect.", "series": "O K edges: oxygen vacancies in amorphous In–Zn oxide (In:Zn = 1:5)", "cell": {"name": "cell 4, site 79", "atoms_with_no_defect": "In12 Zn60 O78", "side_Å": 12.29, "film's_density_g/cm³": 5.92}, "charge": "0", "metals_about_the_vacant_site_in_the_perfect_film": "InZn3", "atoms_within_4_Å_of_the_defect_or_described_below,_by_their_numbers_in_this_cell,_xyz_in_Å": "the vacant site: 0.00 0.00 0.00; In 4: 1.05 1.64 0.84; Zn 60: 1.85 -0.99 -0.54; Zn 61: -1.99 -0.87 -1.26; O 108: 1.76 -1.31 1.52; Zn 16: -1.28 -1.52 1.81; O 90: 1.63 0.09 -2.15; O 109: -2.75 -1.18 0.45; Zn 36: -2.14 2.20 -0.07; O 104: -0.83 2.67 1.39; O 115: -2.42 0.90 -1.76; O 117: -1.61 0.07 2.86; O 84: -0.68 -3.08 0.96; O 105: -1.02 -2.09 -2.36; Zn 48: 0.26 -0.83 -3.27; O 129: 1.28 3.01 -0.91; O 86: 1.54 -2.96 -0.83; Zn 25: -0.44 -3.36 -0.95; O 72: 1.20 1.41 3.05; Zn 42: 1.30 -3.22 1.15; Zn 27: -1.23 1.80 -3.00; Zn 43: 1.72 -0.50 3.27; Zn 30: -3.33 0.21 1.73", "about_this_form": ["In r²SCAN this form's highest filled level lies over the conduction edge or within 0.3 eV of it, so in a larger cell the band may take its electrons."], "O": "atom 109", "is": "the most changed O within 4 Å", "neighbours_(and_how_many_O_each_metal_has)": "Zn at 1.90 Å (3 O), Zn at 1.94 Å (4 O), Zn at 1.98 Å (4 O), Zn at 2.03 Å (4 O)", "from_the_defect_Å": 3.02, "in_the_perfect_film": "Zn at 1.91 Å (4 O), Zn at 1.94 Å (4 O), Zn at 1.95 Å (4 O), Zn at 2.11 Å (4 O)", "moved_from_there_Å": 0.1, "initial-state_shift_in_r²SCAN_eV": 0.39, "of_which_the_change_from_the_perfect_film_eV": 0.58, "absorption_in_the_perfect_film": {"cross-section_in_Mb_at_every_0.5_eV_from_528_eV": {"r²SCAN, whole hole": "0.00 0.00 0.00 0.00 0.00 0.01 0.05 0.13 0.25 0.33 0.43 0.60 0.75 0.78 0.89 0.97 0.93 0.97 1.08 1.13 0.99 0.79 0.64 0.59 0.58 0.55 0.52 0.50 0.46 0.40 0.35 0.32 0.32 0.32 0.31 0.30 0.30 0.29 0.29 0.31 0.29", "r²SCAN, half a hole": "0.00 0.00 0.00 0.00 0.02 0.05 0.11 0.19 0.25 0.31 0.42 0.55 0.62 0.72 0.83 0.86 0.88 1.00 1.28 1.42 1.24 1.00 0.88 0.82 0.77 0.76 0.73 0.67 0.59 0.51 0.46 0.43 0.41 0.40 0.38 0.37 0.34 0.34 0.36 0.33 0.29", "LAK, whole hole": "0.00 0.00 0.00 0.00 0.00 0.01 0.06 0.15 0.26 0.34 0.46 0.63 0.73 0.74 0.86 0.93 0.91 0.95 1.05 1.10 0.95 0.76 0.62 0.56 0.55 0.52 0.49 0.48 0.44 0.38 0.33 0.31 0.30 0.31 0.30 0.29 0.30 0.28 0.29 0.30 0.28"}, "peaks_in_eV_(and_Mb)": {"r²SCAN, whole hole": "535.5 (0.97), 537.4 (1.14)", "r²SCAN, half a hole": "537.4 (1.43)", "LAK, whole hole": "537.4 (1.10)"}, "edge_eV": {"r²SCAN, whole hole": 532.02, "r²SCAN, half a hole": 531.96, "LAK, whole hole": 531.93}, "mean_energy_eV": {"r²SCAN, whole hole": 538.55, "r²SCAN, half a hole": 538.86, "LAK, whole hole": 538.49}}, "absorption_with_the_defect": {"cross-section_in_Mb_at_every_0.5_eV_from_528_eV": {"r²SCAN, whole hole": "0.00 0.00 0.00 0.00 0.00 0.01 0.04 0.11 0.26 0.46 0.61 0.66 0.64 0.65 0.74 0.87 0.93 0.94 0.98 1.06 1.04 0.88 0.72 0.59 0.54 0.52 0.47 0.44 0.43 0.43 0.41 0.37 0.37 0.36 0.36 0.36 0.36 0.36 0.32 0.29 0.30", "r²SCAN, half a hole": "0.00 0.00 0.00 0.00 0.01 0.03 0.09 0.20 0.37 0.50 0.58 0.61 0.58 0.61 0.73 0.86 0.93 0.96 1.10 1.32 1.32 1.11 0.89 0.76 0.71 0.67 0.64 0.60 0.58 0.54 0.49 0.48 0.46 0.45 0.44 0.45 0.45 0.39 0.35 0.34 0.32", "LAK, whole hole": "0.00 0.00 0.00 0.00 0.00 0.01 0.05 0.13 0.29 0.49 0.62 0.63 0.59 0.62 0.71 0.84 0.91 0.92 0.96 1.03 1.00 0.85 0.70 0.57 0.52 0.49 0.44 0.42 0.41 0.41 0.39 0.37 0.36 0.35 0.35 0.35 0.36 0.36 0.32 0.29 0.29"}, "peaks_in_eV_(and_Mb)": {"r²SCAN, whole hole": "537.7 (1.07)", "r²SCAN, half a hole": "537.7 (1.36)", "LAK, whole hole": "533.3 (0.64), 537.6 (1.04)"}, "edge_eV": {"r²SCAN, whole hole": 531.96, "r²SCAN, half a hole": 531.64, "LAK, whole hole": 531.88}, "mean_energy_eV": {"r²SCAN, whole hole": 538.69, "r²SCAN, half a hole": 538.92, "LAK, whole hole": 538.65}}, "change_from_the_perfect_film_eV": {"edge": {"r²SCAN, whole hole": -0.06, "r²SCAN, half a hole": -0.32, "LAK, whole hole": -0.05}, "mean energy": {"r²SCAN, whole hole": 0.14, "r²SCAN, half a hole": 0.06, "LAK, whole hole": 0.16}}, "run_times": ["r²SCAN ground state, with core levels and field gradients, in VASP, 2 runs (149 to 150 atoms): 372 to 481 s each on 16 vCPUs (AMD EPYC).", "r²SCAN single point with a core hole, and its absorption at that density, in VASP, 2 runs (149 to 150 atoms): 1,124 to 1,128 s each on 16 vCPUs (AMD EPYC, Intel Xeon).", "r²SCAN single point with half a core hole, and its absorption at that density, in VASP, 2 runs (149 to 150 atoms): 1,195 to 1,635 s each on 16 vCPUs (AMD EPYC, Intel Xeon).", "LAK single point with a core hole, and its absorption at that density, in VASP, 2 runs (149 to 150 atoms): 1,293 to 1,370 s each on 16 vCPUs (AMD EPYC, Intel Xeon).", "LAK ground state, with core levels and field gradients, in VASP, 2 runs (149 to 150 atoms): 414 to 732 s each on 16 vCPUs (AMD EPYC)."]}